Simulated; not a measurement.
{"formula": "C16H17NO4", "space_group": "P2_1", "property": "orbital make-up of the electronic states", "method": {"name": "r²SCAN+rVV10, with Löwdin's projections of the states", "program": "our DFT code", "known_error": "In our tests on 61 crystals, our DFT code and VASP agreed within 0.05 eV on a centre and 1 point on a share nine times in ten, but another choice of orbitals often changes a share by 10 to 60% of itself, and typically moves a centre by 0.1 eV, or by 0.3 for an early metal's d and 0.7 for a metal's p."}, "notes": ["Our DFT code projects the states on free atoms' orbitals, made orthogonal by Löwdin's method, and our own script averages over energy, so counts and shares are approximate.", "A shell's centre is the mean energy of the middle 80% of its filled states, over all its element's atoms, and its marks are the means around their 10% and 90% points. Its count includes its share of the bonds, so a formally empty shell has one too.", "What a shell has below the lowest energy that is counted, as in the 2s bands of N, O and F, is left out, so its count can be short.", "Energies are from the valence-band top, and states are counted down to −12 eV. A shell may have gaps between its marks, so its centre is a mean and needn't be a level. Weight in a distant band can pull a mark far out, and the centre too.", "The shares of the highest filled and the lowest empty state are means over any states that are degenerate with them. Those within 0.3 eV can differ, since a flatter band nearby can outweigh that state.", "The rest of the states lies in shells that aren't named, such as most elements' outer s, or in no orbital, as between the atoms.", "The remaining notes are on the crystal's structure and ground state.", "In a crystal of molecules, the gap in r²SCAN+rVV10 was typically 35 to 45% narrower than by G₀W₀ in our tests."], "structure": {"cell": {"a": 5.371, "b": 7.103, "c": 17.586, "beta": 92.09}, "sites": [["C", "2a", 0.0349, 0, 0.4619], ["C", "2a", 0.0568, 0.5936, 0.0088], ["C", "2a", 0.0829, 0.4875, 0.6933], ["C", "2a", 0.1409, 0.0688, 0.3325], ["C", "2a", 0.1562, 0.4754, 0.7751], ["C", "2a", 0.1982, 0.0749, 0.4102], ["C", "2a", 0.1865, 0.6448, 0.085], ["C", "2a", 0.1797, 0.5656, 0.2585], ["C", "2a", 0.1886, 0.4195, 0.5642], ["C", "2a", 0.2406, 0.5751, 0.3358], ["C", "2a", 0.2657, 0.4618, 0.1251], ["C", "2a", 0.2474, 0.4136, 0.6415], ["C", "2a", 0.3404, 0.4814, 0.2081], ["C", "2a", 0.3737, 0.9157, 0.6856], ["C", "2a", 0.4348, 0.9078, 0.7631], ["C", "2a", 0.4638, 0.4992, 0.364], ["H", "2a", 0.002, 0.6213, 0.2376], ["H", "2a", 0.0807, 0.0041, 0.5224], ["H", "2a", 0.0565, 0.7237, 0.1189], ["H", "2a", 0.0766, 0.5533, 0.8767], ["H", "2a", 0.1065, 0.3658, 0.1199], ["H", "2a", 0.1137, 0.6428, 0.3738], ["H", "2a", 0.2684, 0.1258, 0.2921], ["H", "2a", 0.1985, 0.8573, 0.6642], ["H", "2a", 0.3727, 0.1374, 0.4299], ["H", "2a", 0.3164, 0.361, 0.5242], ["H", "2a", 0.343, 0.889, 0.0432], ["H", "2a", 0.3072, 0.8429, 0.8018], ["H", "2a", 0.4161, 0.3964, 0.094], ["H", "2a", 0.4194, 0.3515, 0.6632], ["H", "2a", 0.4914, 0.8146, 0.123], ["H", "2a", 0.4882, 1.0073, 0.5756], ["H", "2a", 0.4628, 0.2013, 0.9583], ["O", "2a", 0.0003, 0.5542, 0.8214], ["O", "2a", 0.1969, 0.5744, 0.9534], ["O", "2a", 0.1739, 0.0659, 0.9913], ["O", "2a", 0.3496, 0.3957, 0.7964], ["N", "2a", 0.4043, 0.7694, 0.0724]], "relaxed_in": "r²SCAN+rVV10", "starting_structure": "a measured one from the Crystallography Open Database"}, "values": {"filled_shells": {"C 2p": {"electrons_per_atom": 2.8, "centre_eV": -4.38, "lower_mark_eV": -9.0, "upper_mark_eV": -0.6}, "H 1s": {"electrons_per_atom": 0.6, "centre_eV": -5.59, "lower_mark_eV": -9.6, "upper_mark_eV": -2.5}, "O 2p": {"electrons_per_atom": 4.7, "centre_eV": -3.2, "lower_mark_eV": -7.5, "upper_mark_eV": -0.7}, "N 2p": {"electrons_per_atom": 3.9, "centre_eV": -7.08, "lower_mark_eV": -8.9, "upper_mark_eV": -4.0}}, "shares_within_0.3_eV_of_the_valence_band_top_percent": {"C 2p": 92, "O 2p": 5, "H 1s": 2, "the rest": 1}, "shares_within_0.3_eV_of_the_conduction_band_bottom_percent": {"C 2p": 79, "O 2p": 16, "H 1s": 1, "the rest": 5}, "shares_of_the_highest_filled_state_percent": {"C 2p": 94, "O 2p": 4, "H 1s": 1, "the rest": 1}, "shares_of_the_lowest_empty_state_percent": {"C 2p": 79, "O 2p": 16, "the rest": 5}}, "ground_state": {"method": "r²SCAN+rVV10", "program": "our DFT code", "energy_above_hull_meV_per_atom": 140, "magnetic_order": "none"}, "notes_on_the_results": {"notes": ["The remaining notes are on the crystal's structure and ground state.", "Its volume ends 7% smaller than in the measured structure from which it began. The calculation leaves out thermal and zero-point expansion."]}, "run_times": {"this_property": ["Our DFT code, r²SCAN+rVV10 single point with density of states (76 atoms, 60 k-points, 352-point k-mesh for the density of states): 6.8 min on 16 vCPUs (Intel Xeon)."]}}